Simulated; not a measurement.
{"material": "amorphous SiO₂/largely crystalline HfO₂ with an oxide layer of 50% Ra and 50% Yb", "family": "dipole layers between amorphous silica and largely crystalline hafnia", "design": {"dopant": "Yb", "codopant": "Ra", "share": 50}, "added_cations_1e14_per_cm2": {"Ra": 3.63, "Yb": 3.63}, "method": "Learned potentials made this structure. NEP89 quenched the two films, and PET-MAD relaxed them, and then, with every mass set to 25 u, melted the middle of the stack at 5000 K, held it at 3200 K for 4.5 ps, cooled it to 1400 K in 9 ps and then to 100 K, and relaxed it. r²SCAN in VASP at 420 eV (PAW, Γ point, dipole correction) then relaxed it for up to 12 steps, towards 0.12 eV/Å. Atoms tagged 0 stayed where the potentials put them, and those tagged 2 moved as one body. A threshold shift is the vacuum step of a blank, which is the same stack with a layer of HfO₂, less this stack's. The learned potential is poor for open 4f shells, so it melted Lu in place of Yb, and only the DFT relaxation tells the two apart. There Yb is trivalent, with its 4f electrons held in the core, so their levels are left out of the gap. Our DFT code has no PAW file of Eu, Gd or Yb with 4f in the core, so VASP calculated these cells. The undoped ones are our DFT code's.", "check_against_measurements": "This method missed its check: for six elements, differences between mean shifts were 0.32 V off, where 0.25 was allowed and predicting no change gives 0.44. That supports a large change's direction, and not its size. The other quantities are unchecked. No measured shift was compared for Ra. No measured shift was compared for Yb.", "limits": "There is no silicon channel, gate metal or fixed charge, and the layer was put at the interface by hand. The potentials have no explicit long-range electrostatics. PET-MAD's energies favour large dipoles more than r²SCAN's do, so it probably exaggerates differences between layers. The slab's free faces can set its gap. The melt's height is fixed by an assumed volume for each oxide, which the added thickness mostly repeats.", "note": "This is one small glass. Its step scatters from glass to glass by 0.6 to 1.2 V, depending on the layer, so only the mean of many is a prediction. A state's shares are of its weight inside VASP's PAW spheres, and another division would give other shares.", "zero_of_the_shifts": "The blank only adds HfO₂ to HfO₂, which should shift nothing, yet its vacuum step lies 0.26 ± 0.05 V from that of the stack with no layer, for an unknown cause. So the zero of these shifts is unsure by about that much, and those from the blank were mostly more negative than the measured ones.", "threshold_shift_of_all_cells_V": {"mean": -0.791, "standard_error": 0.085, "cells": 128, "mean_from_the_stack_with_no_layer": -0.526}, "r2SCAN": {"vacuum_step_hafnia_less_silica_eV": -0.544, "slab_gap_eV": 4.099, "highest_filled_state_shares": {"O": 0.85, "Si": 0.0, "Hf": 0.04, "Ra": 0.02, "Yb": 0.09}, "lowest_empty_state_shares": {"O": 0.36, "Si": 0.1, "Hf": 0.23, "Ra": 0.14, "Yb": 0.17}, "threshold_shift_V": -0.845, "largest_force_left_eV_per_angstrom": 0.38, "dopants": {"Ra": {"effective_coordination_number": 6.99, "oxygen_bond_angstrom": 2.875, "share_of_its_oxygens_on_Si": 0.3, "share_of_its_oxygens_on_Hf": 0.7}, "Yb": {"effective_coordination_number": 4.9, "oxygen_bond_angstrom": 2.161, "share_of_its_oxygens_on_Si": 0.5, "share_of_its_oxygens_on_Hf": 0.5}}, "Si_O_Si_bridges": 44, "oxygens_on_one_Si": 8, "O_O_bonds": 0}, "structure_from_the_learned_potentials": {"cell_angstrom": [10.5, 10.5, 29.0], "elements": "O O O Si O O Si Si O O O O O O Si O O Si Si O O O Si O O Si Si Si Si O O O Si Si O O O O O O O O O Si O Si O O O O O O Si Si Si O Si O Si O Si O O Si O Si Si O O O O O O O Hf O O O Hf O O O Hf O O O O Hf Hf Hf O Hf Hf Hf O Hf Hf O Hf O Hf Hf O O O Hf Hf O O O O O Hf O O O Hf O O O Hf Hf O Hf O Hf Hf O O O O O O O O O Hf O O O O O O O Ra O O Ra Yb O O Ra O O O O Yb O Ra Yb Yb O", "tags": "001010111011001110000110000011110101011110001100110011000111111100001100212122211211121222112121112111212212211112122212222121111112221122221212111111111111111111", "positions_angstrom": [[1.993, 1.491, 8.624], [4.124, 2.274, 7.227], [10.434, 7.172, 13.038], [9.264, 4.665, 5.703], [8.381, 8.796, 9.802], [5.684, 2.677, 5.196], [4.789, 9.821, 9.245], [3.97, 4.869, 12.317], [8.38, 0.807, 10.149], [8.797, 4.752, 7.257], [7.959, 6.754, 13.684], [1.416, 5.707, 9.251], [2.145, 7.383, 7.687], [10.11, 0.345, 8.379], [5.76, 5.432, 9.991], [2.13, 9.34, 12.489], [3.215, 3.668, 9.506], [0.971, 0.713, 7.616], [4.201, 2.12, 5.621], [4.209, 0.537, 5.259], [8.827, 8.846, 5.712], [6.541, 8.955, 11.711], [8.698, 10.239, 8.978], [0.707, 1.694, 6.334], [6.186, 9.282, 5.692], [2.077, 8.446, 6.454], [9.853, 7.606, 6.022], [4.667, 9.713, 6.08], [3.044, 10.343, 11.636], [6.84, 6.588, 10.454], [9.22, 5.18, 11.659], [6.563, 4.515, 8.919], [0.854, 7.152, 8.652], [9.598, 3.715, 11.034], [7.365, 2.613, 7.326], [4.352, 5.933, 9.304], [4.688, 10.034, 7.668], [3.409, 9.762, 10.13], [4.482, 0.035, 12.462], [0.637, 8.146, 9.873], [2.3, 1.28, 11.553], [10.065, 7.369, 7.648], [2.804, 2.816, 5.048], [7.881, 3.848, 8.244], [5.649, 0.412, 10.139], [8.534, 1.021, 11.761], [1.689, 9.894, 7.059], [1.978, 3.761, 7.325], [0.719, 3.421, 11.256], [5.327, 4.676, 11.39], [3.549, 8.567, 5.779], [7.71, 10.076, 7.716], [2.897, 5.275, 9.771], [1.788, 2.657, 12.269], [2.926, 2.761, 8.194], [8.186, 3.61, 5.029], [1.425, 3.113, 5.94], [5.692, 8.481, 9.304], [9.29, 5.999, 13.079], [7.017, 0.908, 12.432], [6.924, 8.186, 10.298], [8.934, 2.565, 11.989], [3.186, 3.471, 12.64], [5.918, 10.484, 11.702], [9.304, 6.249, 5.286], [7.235, 2.443, 5.704], [7.643, 9.903, 6.105], [7.726, 0.898, 5.413], [8.943, 3.585, 9.529], [4.303, 5.693, 13.664], [0.268, 4.088, 5.369], [0.856, 7.983, 5.471], [8.319, 4.828, 23.918], [4.26, 10.09, 18.057], [1.774, 3.075, 23.542], [4.089, 2.626, 18.159], [8.316, 1.328, 23.914], [0.303, 10.076, 22.157], [9.689, 8.325, 22.443], [4.149, 8.404, 20.372], [6.935, 1.345, 20.008], [0.301, 3.077, 22.155], [5.491, 8.39, 17.548], [0.827, 1.708, 16.572], [6.919, 2.802, 17.961], [3.026, 10.083, 21.959], [6.821, 9.967, 18.239], [1.775, 10.076, 23.544], [1.775, 6.574, 23.538], [7.026, 6.576, 23.546], [1.452, 3.43, 18.807], [3.03, 2.888, 19.844], [4.441, 8.328, 22.44], [2.932, 10.012, 19.732], [3.069, 8.328, 23.91], [8.2, 10.219, 19.773], [7.928, 6.402, 19.866], [8.822, 5.991, 18.123], [7.022, 3.075, 23.543], [9.471, 1.312, 20.281], [8.089, 3.058, 19.813], [0.049, 4.803, 18.466], [0.626, 1.327, 23.97], [7.141, 7.699, 16.261], [3.069, 4.825, 23.908], [9.689, 1.326, 22.443], [0.358, 1.414, 18.482], [5.878, 8.33, 23.971], [5.551, 3.075, 22.152], [1.561, 9.947, 18.038], [9.175, 8.306, 20.036], [9.48, 10.394, 12.412], [5.555, 1.189, 18.469], [3.028, 6.578, 21.954], [3.837, 7.168, 18.112], [5.554, 6.578, 22.156], [4.436, 1.325, 22.443], [0.628, 4.829, 23.968], [9.492, 4.791, 20.322], [8.277, 10.076, 21.959], [7.024, 10.076, 23.542], [9.687, 4.826, 22.443], [8.319, 8.326, 23.916], [6.959, 2.825, 15.993], [0.628, 8.323, 23.969], [2.883, 6.86, 19.846], [0.251, 8.471, 18.47], [4.302, 1.197, 20.262], [6.44, 7.295, 18.976], [1.768, 1.211, 19.934], [6.886, 4.685, 19.958], [8.276, 6.576, 21.96], [0.304, 6.575, 22.149], [5.877, 4.826, 23.967], [0.225, 4.905, 16.49], [3.694, 4.876, 20.16], [4.44, 4.826, 22.438], [5.875, 1.325, 23.969], [3.022, 3.072, 21.955], [3.068, 1.328, 23.918], [1.59, 8.486, 20.091], [8.273, 3.08, 21.958], [5.626, 1.398, 16.166], [5.555, 10.077, 22.15], [5.229, 4.99, 17.954], [1.16, 6.487, 18.714], [8.588, 2.072, 15.325], [8.696, 9.881, 15.373], [6.03, 6.653, 14.615], [2.88, 5.637, 11.372], [9.534, 10.254, 18.231], [3.072, 0.755, 15.62], [9.652, 4.969, 14.27], [10.3, 7.926, 16.519], [4.639, 7.946, 15.695], [9.459, 2.989, 18.299], [10.42, 3.14, 15.216], [6.748, 4.809, 15.638], [2.151, 6.881, 15.175], [8.885, 6.279, 16.027], [0.255, 8.772, 11.763], [1.161, 2.351, 13.721]]}, "structure_after_r2SCAN": {"cell_angstrom": [10.5, 10.5, 29.0], "elements": "O O O Si O O Si Si O O O O O O Si O O Si Si O O O Si O O Si Si Si Si O O O Si Si O O O O O O O O O Si O Si O O O O O O Si Si Si O Si O Si O Si O O Si O Si Si O O O O O O O Hf O O O Hf O O O Hf O O O O Hf Hf Hf O Hf Hf Hf O Hf Hf O Hf O Hf Hf O O O Hf Hf O O O O O Hf O O O Hf O O O Hf Hf O Hf O Hf Hf O O O O O O O O O Hf O O O O O O O Ra O O Ra Yb O O Ra O O O O Yb O Ra Yb Yb O", "tags": "001010111011001110000110000011110101011110001100110011000111111100001100212122211211121222112121112111212212211112122212222121111112221122221212111111111111111111", "positions_angstrom": [[1.993, 1.491, 8.624], [4.124, 2.274, 7.227], [10.321, 7.028, 12.754], [9.264, 4.665, 5.703], [8.48, 8.736, 9.789], [5.684, 2.677, 5.196], [4.842, 9.662, 9.197], [3.941, 4.388, 12.229], [8.299, 0.72, 10.152], [8.797, 4.752, 7.257], [7.909, 6.278, 13.335], [1.445, 5.735, 9.295], [2.145, 7.383, 7.687], [10.11, 0.345, 8.379], [5.792, 5.418, 10.055], [2.14, 9.03, 12.459], [3.286, 3.696, 9.444], [0.971, 0.713, 7.616], [4.201, 2.12, 5.621], [4.209, 0.537, 5.259], [8.827, 8.846, 5.712], [6.541, 8.963, 11.624], [8.713, 10.21, 8.97], [0.707, 1.694, 6.334], [6.186, 9.282, 5.692], [2.077, 8.446, 6.454], [9.853, 7.606, 6.022], [4.667, 9.713, 6.08], [3.019, 9.972, 11.505], [6.863, 6.571, 10.525], [9.352, 5.024, 11.243], [6.604, 4.55, 8.948], [0.854, 7.152, 8.652], [9.676, 3.49, 10.835], [7.365, 2.613, 7.326], [4.366, 5.976, 9.448], [4.688, 10.034, 7.668], [3.515, 9.31, 10.083], [4.387, -0.112, 12.369], [0.678, 8.21, 9.814], [2.115, 0.782, 11.184], [10.065, 7.369, 7.648], [2.804, 2.816, 5.048], [7.881, 3.848, 8.244], [5.539, 0.359, 10.082], [8.454, 0.94, 11.77], [1.689, 9.894, 7.059], [1.978, 3.761, 7.325], [0.772, 3.087, 10.93], [5.397, 4.607, 11.432], [3.549, 8.567, 5.779], [7.71, 10.076, 7.716], [2.907, 5.262, 9.822], [1.834, 2.236, 11.885], [2.926, 2.761, 8.194], [8.186, 3.61, 5.029], [1.425, 3.113, 5.94], [5.894, 8.433, 9.141], [9.33, 5.734, 12.718], [6.892, 0.943, 12.366], [7.01, 8.152, 10.267], [9.0, 2.457, 11.925], [3.332, 2.893, 12.045], [5.838, 10.459, 11.641], [9.304, 6.249, 5.286], [7.235, 2.443, 5.704], [7.643, 9.903, 6.105], [7.726, 0.898, 5.413], [8.954, 3.326, 9.38], [4.12, 4.857, 13.75], [0.268, 4.088, 5.369], [0.856, 7.983, 5.471], [8.119, 4.055, 23.279], [4.102, 9.365, 17.486], [1.575, 2.302, 22.903], [3.941, 1.88, 17.531], [8.117, 0.556, 23.275], [0.104, 9.303, 21.518], [9.49, 7.552, 21.804], [3.982, 7.636, 19.728], [6.759, 0.597, 19.355], [0.102, 2.304, 21.516], [5.282, 7.666, 17.021], [0.63, 0.96, 15.999], [6.77, 2.076, 17.312], [2.826, 9.31, 21.32], [6.672, 9.216, 17.606], [1.576, 9.303, 22.905], [1.576, 5.802, 22.899], [6.826, 5.803, 22.907], [1.276, 2.674, 18.256], [2.889, 2.138, 19.211], [4.242, 7.555, 21.802], [2.762, 9.264, 19.124], [2.87, 7.555, 23.271], [8.01, 9.473, 19.169], [7.688, 5.634, 19.277], [8.646, 5.204, 17.607], [6.823, 2.302, 22.904], [9.277, 0.552, 19.682], [7.896, 2.309, 19.18], [-0.121, 4.044, 17.961], [0.427, 0.554, 23.331], [6.904, 6.83, 15.871], [2.87, 4.052, 23.27], [9.49, 0.553, 21.804], [0.196, 0.684, 17.886], [5.679, 7.557, 23.332], [5.352, 2.302, 21.514], [1.403, 9.176, 17.47], [8.997, 7.558, 19.464], [9.354, 10.276, 12.402], [5.404, 0.467, 17.803], [2.828, 5.805, 21.316], [3.596, 6.411, 17.427], [5.354, 5.805, 21.517], [4.237, 0.552, 21.804], [0.429, 4.056, 23.329], [9.296, 4.002, 19.748], [8.078, 9.303, 21.32], [6.825, 9.303, 22.904], [9.488, 4.053, 21.804], [8.12, 7.553, 23.277], [6.81, 2.11, 15.341], [0.429, 7.55, 23.33], [2.724, 6.091, 19.216], [0.067, 7.734, 17.969], [4.138, 0.451, 19.646], [6.214, 6.561, 18.466], [1.625, 0.464, 19.309], [6.706, 3.908, 19.341], [8.076, 5.803, 21.321], [0.104, 5.802, 21.51], [5.678, 4.053, 23.328], [0.07, 4.163, 16.018], [3.535, 4.12, 19.532], [4.241, 4.053, 21.8], [5.676, 0.552, 23.33], [2.823, 2.299, 21.316], [2.869, 0.555, 23.279], [1.446, 7.724, 19.516], [8.074, 2.307, 21.32], [5.554, 0.605, 15.567], [5.356, 9.304, 21.511], [5.101, 4.251, 17.274], [0.98, 5.734, 18.171], [8.484, 1.435, 14.789], [8.342, 9.2, 15.131], [5.931, 6.045, 14.177], [2.865, 5.362, 11.454], [9.38, 9.51, 17.683], [2.937, -0.138, 15.13], [9.819, 4.61, 13.765], [10.075, 7.198, 16.079], [4.554, 7.491, 15.119], [9.303, 2.234, 17.718], [10.319, 2.501, 14.747], [6.765, 4.1, 15.021], [1.956, 6.189, 14.994], [8.73, 5.548, 15.554], [0.183, 8.731, 11.707], [1.302, 2.02, 13.367]]}, "run_times": ["melt and quench of 2 cells with the learned potential PET-MAD, 64 runs (162 atoms): 2,057 to 6,083 s each on 4 vCPUs (AMD EPYC, Intel Xeon).", "r²SCAN relaxation in VASP, 128 runs (162 atoms): 1,213 to 7,098 s each on 16 vCPUs (AMD EPYC, Intel Xeon).", "HSE06 single point in VASP, 4 runs (162 atoms): 1,849 to 2,240 s each on 16 vCPUs (AMD EPYC, Intel Xeon)."]}